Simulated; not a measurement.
{"formula": "Rb2NaNpS4", "space_group": "P2/m", "property": "magnetic ground state among collinear orders", "method": {"name": "r²SCAN+rVV10", "program": "dft", "known_error": "On compounds of Ce, Yb and the actinides in our tests, it told rightly whether a magnet has a net moment or is an antiferromagnet in 29 of 41, and gave moments to 30 of 43 that have no magnetic order."}, "notes": ["The moments are spins alone, and a site's is that within a sphere whose radius is about 0.4 of its atom's shortest bond.", "A label such as S1 counts that element's sites, in the structure's order.", "The values with spin–orbit coupling rest on a further run, with no atom moved and the spins started along c. All the others leave it out. A small change in an actinide's spin doesn't show that the coupling matters little.", "A partly filled 5f shell has several states in r²SCAN, and a calculation can end in one that is up to 0.1 eV per atom above the lowest, with another gap and another ranking of the magnetic orders.", "The moments on neptunium are the spins alone, without the orbital moment, which opposes the spin and is usually as large or larger. The real moments on neptunium, and their order, may be quite different, or they may vanish.", "r²SCAN puts the filled 5f levels of neptunium too high and the empty ones too low, so the real gap may be much wider than r²SCAN's.", "With spin–orbit coupling a gap in r²SCAN+rVV10 is usually too narrow, so it needn't be nearer the real one than the gap without."], "caution": "Some of these results are doubtful; see the notes after them.", "values": {"magnetic_order": "antiferromagnetic", "kind_of_order_is_decided_in_this_method": true, "net_moment_μB_per_formula_unit": 0.0, "site_moments_μB": {"Np": [2.37, -2.37], "S1": [0.16, -0.16], "S2": [0.07, -0.07]}, "with_spin_orbit": {"sizes_of_spin_moments_μB": {"Np": 2.19, "S": 0.1}}, "without_it_on_the_same_k_points": {"sizes_of_spin_moments_μB": {"Np": 2.37, "S": 0.12}}}, "structure": {"cell": {"a": 7.012, "b": 4.122, "c": 7.874, "beta": 107.24}, "sites": [["Rb", "1a", 0, 0, 0], ["Rb", "1e", 0.5, 0.5, 0], ["Na", "1f", 0, 0.5, 0.5], ["Np", "1g", 0.5, 0, 0.5], ["S", "2m", 0.2689, 0, 0.6905], ["S", "2n", 0.2876, 0.5, 0.3078]], "relaxed_in": "r²SCAN+rVV10", "starting_structure": "a calculated one from the Alexandria database"}, "ground_state": {"method": "r²SCAN+rVV10", "program": "dft", "energy_above_hull_meV_per_atom": 62}, "notes_on_the_results": {"notes": ["By their coarse meshes of k-points, the list's energies can be several meV off.", "Spins are parallel out to 4.12 Å, and opposed in all of the Np–Np pairs at 7.01 Å and in none at 7.87 Å. The spins form alternating (100) layers, 6.7 Å apart.", "This is the lowest state found from 13 collinear starts. The list's distances and energies, per Np, are from rougher runs with fewer k-points, on the structure relaxed from parallel spins. With the full k-points, and relaxed only where that promised a gain, this state lies 1.9 meV per Np below parallel spins. Relaxing this order promised next to no gain, so its structure is the one to which the parallel start relaxed. The list leaves out further states, from −1.0 up."]}}